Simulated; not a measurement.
{"formula": "Li2SnSiS4", "space_group": "Cm", "property": "orbital make-up of the electronic states", "method": {"name": "r²SCAN, with Löwdin's projections of the states", "program": "our DFT code", "known_error": "In our tests on 61 crystals, our DFT code and VASP agreed within 0.05 eV on a centre and 1 point on a share nine times in ten, but another choice of orbitals often changes a share by 10 to 60% of itself, and typically moves a centre by 0.1 eV, or by 0.3 for an early metal's d and 0.7 for a metal's p."}, "notes": ["Our DFT code projects the states on free atoms' orbitals, made orthogonal by Löwdin's method, and our own script averages over energy, so counts and shares are approximate.", "A shell's centre is the mean energy of the middle 80% of its filled states, over all its element's atoms, and its marks are the means around their 10% and 90% points. Its count includes its share of the bonds, so a formally empty shell has one too.", "Energies are from the valence-band top, and states are counted down to −17 eV. A shell may have gaps between its marks, so its centre is a mean and needn't be a level. Weight in a distant band can pull a mark far out, and the centre too.", "The shares of the highest filled and the lowest empty state are means over any states that are degenerate with them. Those within 0.3 eV can differ, since a flatter band nearby can outweigh that state.", "The rest of the states lies in shells that aren't named, such as most elements' outer s, or in no orbital, as between the atoms. Most metals' empty p shells aren't projected on, so their neighbours' counts and shares take in part of that weight.", "These states are calculated without spin–orbit coupling, which would split Sn 5p.", "The remaining notes are on the crystal's structure and ground state.", "The gap in r²SCAN is typically 20 to 30% too narrow, by our tests.", "With spin–orbit coupling a gap in r²SCAN is usually too narrow, so it needn't be nearer the real one than the gap without."], "structure": {"cell": {"a": 8.253, "b": 9.085, "c": 5.903, "beta": 130.58}, "sites": [["Li", "4b", 0, 0.2468, 0], ["Sn", "2a", 0.0512, 0, 0.5317], ["Si", "2a", 0.4823, 0, 0.4746], ["S", "2a", 0.1551, 0, 0.0672], ["S", "2a", 0.4684, 0, 0.8252], ["S", "4b", 0.1441, 0.3087, 0.5107]], "relaxed_in": "r²SCAN", "starting_structure": "a calculated one from the Open Quantum Materials Database"}, "values": {"filled_shells": {"Sn 5s": {"electrons_per_atom": 1.9, "centre_eV": -5.2, "lower_mark_eV": -8.4, "upper_mark_eV": -0.6}, "Sn 5p": {"electrons_per_atom": 1.6, "centre_eV": null, "lower_mark_eV": null, "upper_mark_eV": -1.0}, "Si 3p": {"electrons_per_atom": 2.2, "centre_eV": null, "lower_mark_eV": null, "upper_mark_eV": -3.0}, "S 3p": {"electrons_per_atom": 4.8, "centre_eV": -2.6, "lower_mark_eV": -5.6, "upper_mark_eV": -1.0}}, "shares_within_0.3_eV_of_the_valence_band_top_percent": {"S 3p": 72, "Sn 5s": 17, "Sn 5p": 8, "Si 3p": 1, "the rest": 2}, "shares_within_0.3_eV_of_the_conduction_band_bottom_percent": {"Sn 5p": 61, "S 3p": 10, "Si 3p": 8, "Sn 5s": 1, "the rest": 21}, "shares_of_the_highest_filled_state_percent": {"S 3p": 72, "Sn 5s": 18, "Sn 5p": 8, "the rest": 2}, "shares_of_the_lowest_empty_state_percent": {"Sn 5p": 58, "S 3p": 9, "Si 3p": 9, "Sn 5s": 3, "the rest": 22}}, "ground_state": {"method": "r²SCAN", "program": "our DFT code", "energy_above_hull_meV_per_atom": 13, "magnetic_order": "none"}, "notes_on_the_results": {"notes": ["Part of Sn 5p lies far down, among the s bands, which pull its lower mark down to −11.5 eV, and can pull its centre too, which comes out at −3.70 eV, so neither is given as a value.", "Part of Si 3p lies far down, among the s bands, which pull its lower mark down to −12.8 eV, and can pull its centre too, which comes out at −7.02 eV, so neither is given as a value."]}, "run_times": {"this_property": ["Our DFT code, r²SCAN single point with density of states (8 atoms, 150 k-points, 1,573-point k-mesh for the density of states): 34 s on 16 vCPUs (Intel Xeon)."]}}